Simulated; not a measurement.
{"formula": "Tl2Fe3S4", "space_group": "Ibam", "property": "a calculation that gave no result", "of": {"calculation": "the electrons' response", "settings": {"functional": "hse06"}}, "method": {"name": "the electrons' response in HSE06, for the crystal as relaxed in r²SCAN", "program": "dft"}, "notes": ["The remaining notes are on the crystal's structure and ground state.", "r²SCAN's large moments can open a gap in a chalcogenide or pnictide of Fe, Co or Ni that is really a metal, as FeSe is, though a real gap may also be over twice as wide.", "r²SCAN can choose the wrong magnetic order, or give one to a crystal that really has none."], "caution": "The crystal's structure or ground state is in some doubt; see the notes after the results.", "structure": {"cell": {"a": 5.397, "b": 10.543, "c": 13.666}, "sites": [["Tl", "8j", 0.237, 0.3759, 0], ["Fe", "4a", 0, 0, 0.25], ["Fe", "8g", 0, 0.2584, 0.25], ["S", "16k", 0.2389, 0.1285, 0.1487]], "relaxed_in": "r²SCAN", "starting_structure": "a measured one from the Crystallography Open Database"}, "ground_state": {"method": "r²SCAN", "program": "dft", "energy_above_hull_meV_per_atom": 0, "magnetic_order": "antiferromagnetic"}, "notes_on_the_results": {"notes": ["The electrons, or their response, did not reach self-consistency.", "The remaining notes are on the crystal's structure and ground state.", "In its magnetic order, a distortion strains the crystal by up to 0.4% and shifts atoms by up to 0.09 Å, which is averaged out in the structure that is given.", "The ground state's band edges weren't searched for again with spin–orbit coupling, so its gap with that may be too wide."]}, "run_times": {"this_calculation": ["HSE06 single point (36 atoms, 12 k-points, spin-polarised): 1.9 min on 16 vCPUs (AMD EPYC).", "HSE06 DFPT permittivity and Born charges with their ground state, stopped by an error, 2 runs (36 atoms, 12 k-points, spin-polarised): 81 to 87 min each on 32 vCPUs (Intel Xeon).", "Together these used 90 vCPU-hours."]}}